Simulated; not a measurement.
{"material": "amorphous Zr₀.₉Al₀.₁O₁.₉₅ on 4H-SiC", "family": "amorphous insulators on GaN and silicon carbide", "design": {"channel": "4H-SiC", "host": "Zr", "guest": "Al", "share": 0.1, "nitrogen": 0}, "what": "one cell of amorphous Zr₀.₉Al₀.₁O₁.₉₅", "formula": "Al4Zr31O68", "method": "Quenched from the melt with the learned potential PET-MAD, which also gave the vibrations, and relaxed with its cell in r²SCAN (our DFT code). The gap with vibrations is from one snapshot, so its difference from the gap at rest is noisy. A gap is at Γ. It passes over one filled level for every 20 anions, and up to as many empty ones that are spread over fewer than ten atoms. The optical permittivity is from r²SCAN in VASP.", "check_against_measurements": {"summary": "Barriers for holes were compared with 18 photoemission values from three groups, mostly of simple oxides on GaN. A change of insulator within one group's values was 0.63 eV off, against 1.03 eV for predicting no change, but among the metal oxides alone it was hardly better than predicting no change. Barriers for electrons failed the same check (1.6 eV off, no better than no change), and oxynitrides, the interface's own dipole and the other properties are unchecked.", "properties": {"barrier for holes": {"bar": "missed, with an error in a change of 0.63 eV, where 0.5 was allowed and predicting no change gives 1.03", "least_change_taken_as_resolved": "0.65 eV"}}, "failed": {"barrier for electrons": "an error in a change of 1.63 eV, against a bar of 0.50 and 1.60 for predicting no change"}}, "known_limit": "Against 12 measured cases on GaN and SiC, ten of this method's conduction edges were within about 0.8 eV, as often high as low. MgO's was about 3 eV too low, and that of an oxide of Al and Ti 1.5 eV too high. So a change in the barrier for electrons between insulators was no better than predicting none.", "caveats": ["By our own rule, a cell is partly crystallised if its cations' strongest Bragg peak is over half a perfect crystal's. Glassy ones have 0.15 to 0.4 of it, and some lie between.", "The hybrid's gaps of these glasses can miss those of real films by about 2 eV either way. Silica's is 9.9 eV against a measured 8.9 (Afanas'ev and Stesmans, 2000), and MgO's barriers on GaN are 2.3 eV for holes and 0.1 for electrons, against a measured 1.2 and 2.8 (Supardan and colleagues, 2019)."], "quench_ps": 13.8, "partly_crystallised": false, "density_g_cm3": 4.949, "optical_permittivity_zz": 4.291, "gap_ev": {"r2scan": 4.266, "hse06": 5.339, "dielectric_dependent_pbe0": 5.947, "dielectric_dependent_pbe0_with_vibrations": 5.422}, "cations": {"Al": {"anions_around": 4.75, "median_bond_angstrom": 1.832}, "Zr": {"anions_around": 6.258, "median_bond_angstrom": 2.121}}, "largest_force_left_ev_angstrom": 0.035, "structure_from_learned_potential": {"lattice_angstrom": [[11.06, 0.0, 0.0], [0.0, 11.06, 0.0], [0.0, 0.0, 11.06]], "sites_fractional": [["O", 0.2611, 0.7683, 0.4222], ["Zr", 0.2621, 0.9602, 0.2316], ["Zr", 0.6642, 0.7567, 0.5561], ["Zr", 0.0701, 0.5028, 0.9324], ["O", 0.5528, 0.7258, 0.0433], ["O", 0.003, 0.6188, 0.5476], ["O", 0.287, 0.0098, 0.5953], ["Zr", 0.9772, 0.0335, 0.7045], ["Zr", 0.4548, 0.9605, 0.5523], ["Zr", 0.0181, 0.754, 0.1627], ["O", 0.1466, 0.0171, 0.3604], ["O", 0.9408, 0.3778, 0.5408], ["Zr", 0.1577, 0.2794, 0.7783], ["Zr", 0.4801, 0.1358, 0.3225], ["O", 0.9948, 0.3765, 0.7883], ["O", 0.6404, 0.9357, 0.6229], ["O", 0.8388, 0.6614, 0.2217], ["O", 0.3753, 0.5758, 0.5903], ["Zr", 0.6337, 0.685, 0.21], ["O", 0.4516, 0.4799, 0.3366], ["Zr", 0.5443, 0.4571, 0.973], ["Al", 0.2797, 0.0286, 0.7589], ["O", 0.7278, 0.2714, 0.4435], ["O", 0.1176, 0.1466, 0.652], ["O", 0.6431, 0.865, 0.894], ["O", 0.8121, 0.4745, 0.3596], ["O", 0.3919, 0.8993, 0.0839], ["Zr", 0.9124, 0.2959, 0.3787], ["O", 0.5562, 0.4158, 0.5435], ["Zr", 0.5721, 0.9264, 0.0721], ["O", 0.0296, 0.9158, 0.5482], ["O", 0.7572, 0.1239, 0.738], ["Zr", 0.8477, 0.2779, 0.8718], ["O", 0.7873, 0.3105, 0.2098], ["O", 0.4157, 0.708, 0.8767], ["O", 0.4923, 0.7893, 0.5014], ["O", 0.5932, 0.0838, 0.9672], ["Zr", 0.3108, 0.6073, 0.7632], ["O", 0.2017, 0.7902, 0.1673], ["O", 0.2045, 0.4677, 0.7922], ["O", 0.829, 0.1474, 0.0281], ["O", 0.0133, 0.5874, 0.0882], ["Zr", 0.723, 0.118, 0.5406], ["O", 0.9192, 0.8753, 0.768], ["O", 0.671, 0.3218, 0.9541], ["O", 0.2371, 0.4924, 0.4106], ["Al", 0.4106, 0.4034, 0.1928], ["O", 0.3474, 0.2393, 0.4138], ["O", 0.661, 0.5082, 0.1469], ["Al", 0.5811, 0.7161, 0.8768], ["O", 0.9377, 0.1292, 0.2772], ["O", 0.0083, 0.8613, 0.0113], ["Zr", 0.3625, 0.4004, 0.5151], ["O", 0.1879, 0.7278, 0.6958], ["O", 0.1463, 0.9484, 0.7946], ["O", 0.7472, 0.0128, 0.4043], ["O", 0.9034, 0.407, 0.9929], ["O", 0.4422, 0.3071, 0.0501], ["O", 0.987, 0.1555, 0.8443], ["Zr", 0.6367, 0.4214, 0.3714], ["O", 0.1973, 0.6604, 0.9416], ["O", 0.5451, 0.3022, 0.2517], ["O", 0.9835, 0.6158, 0.8144], ["O", 0.353, 0.1181, 0.1891], ["O", 0.2755, 0.1548, 0.8626], ["Zr", 0.353, 0.7129, 0.0616], ["Zr", 0.9217, 0.9682, 0.3951], ["Zr", 0.1182, 0.762, 0.526], ["Zr", 0.3962, 0.657, 0.4063], ["O", 0.1033, 0.2708, 0.4017], ["O", 0.6332, 0.6341, 0.3946], ["Zr", 0.8595, 0.4788, 0.1571], ["Zr", 0.9661, 0.0537, 0.1109], ["O", 0.4426, 0.9956, 0.752], ["Zr", 0.9178, 0.497, 0.6661], ["O", 0.9105, 0.1109, 0.5344], ["Zr", 0.6184, 0.0149, 0.803], ["O", 0.7658, 0.5923, 0.5898], ["O", 0.0071, 0.4204, 0.2623], ["Zr", 0.0585, 0.7932, 0.8461], ["O", 0.1528, 0.3301, 0.9699], ["O", 0.3955, 0.9774, 0.3687], ["Zr", 0.2009, 0.1444, 0.4856], ["O", 0.4695, 0.4639, 0.8025], ["O", 0.5353, 0.1173, 0.5053], ["O", 0.2582, 0.3525, 0.1958], ["O", 0.6581, 0.5732, 0.8879], ["O", 0.5913, 0.6925, 0.7111], ["O", 0.7663, 0.3988, 0.7399], ["Zr", 0.6225, 0.5036, 0.7017], ["O", 0.681, 0.8528, 0.1906], ["O", 0.023, 0.7448, 0.354], ["O", 0.1468, 0.0766, 0.1036], ["Zr", 0.667, 0.2165, 0.1051], ["Zr", 0.8763, 0.6427, 0.4121], ["Al", 0.1577, 0.3935, 0.3124], ["O", 0.5991, 0.0723, 0.1973], ["O", 0.9291, 0.9116, 0.2169], ["O", 0.4076, 0.5308, 0.085], ["O", 0.2751, 0.3009, 0.6311], ["O", 0.8163, 0.8042, 0.4655], ["O", 0.4425, 0.713, 0.2422], ["Zr", 0.2726, 0.2166, 0.0477]]}, "structure_after_r2scan": {"lattice_angstrom": [[10.956, -0.115, -0.189], [-0.115, 11.208, -0.247], [-0.189, -0.247, 11.004]], "sites_fractional": [["O", 0.2616, 0.7678, 0.4337], ["Zr", 0.2674, 0.9676, 0.2213], ["Zr", 0.6674, 0.7597, 0.5663], ["Zr", 0.0703, 0.5021, 0.9338], ["O", 0.5566, 0.7268, 0.0484], ["O", 0.9992, 0.6217, 0.5494], ["O", 0.2866, 0.004, 0.5781], ["Zr", 0.9889, 0.021, 0.7035], ["Zr", 0.4551, 0.9562, 0.5438], ["Zr", 0.0184, 0.7549, 0.1683], ["O", 0.1606, 0.0252, 0.3504], ["O", 0.9455, 0.3726, 0.5377], ["Zr", 0.1571, 0.2837, 0.7766], ["Zr", 0.4933, 0.1369, 0.3269], ["O", 0.9931, 0.3766, 0.7861], ["O", 0.6385, 0.9341, 0.6315], ["O", 0.8347, 0.6605, 0.2195], ["O", 0.3809, 0.5767, 0.591], ["Zr", 0.6345, 0.6847, 0.2138], ["O", 0.4548, 0.48, 0.3372], ["Zr", 0.5438, 0.4543, 0.9703], ["Al", 0.272, 0.0369, 0.7433], ["O", 0.727, 0.2728, 0.4387], ["O", 0.136, 0.1332, 0.6583], ["O", 0.6418, 0.8689, 0.9028], ["O", 0.8174, 0.4738, 0.3577], ["O", 0.3962, 0.8939, 0.0849], ["Zr", 0.9134, 0.2991, 0.3679], ["O", 0.5578, 0.4145, 0.5445], ["Zr", 0.577, 0.9257, 0.0802], ["O", 0.0298, 0.9218, 0.5351], ["O", 0.7254, 0.1447, 0.749], ["Zr", 0.8419, 0.2775, 0.8629], ["O", 0.7925, 0.3107, 0.201], ["O", 0.4176, 0.7057, 0.8786], ["O", 0.4983, 0.7835, 0.4981], ["O", 0.5769, 0.0818, 0.9745], ["Zr", 0.3089, 0.6077, 0.7602], ["O", 0.2034, 0.7928, 0.1698], ["O", 0.2014, 0.4702, 0.79], ["O", 0.8263, 0.1368, 0.0273], ["O", 0.0133, 0.5889, 0.0903], ["Zr", 0.7178, 0.1386, 0.5542], ["O", 0.9237, 0.865, 0.7595], ["O", 0.6702, 0.3203, 0.9496], ["O", 0.2411, 0.4928, 0.4074], ["Al", 0.4166, 0.4032, 0.1896], ["O", 0.3537, 0.2376, 0.4134], ["O", 0.6578, 0.5049, 0.1446], ["Al", 0.5844, 0.7172, 0.883], ["O", 0.9246, 0.1243, 0.2863], ["O", 0.0065, 0.8602, 0.014], ["Zr", 0.3651, 0.4008, 0.5145], ["O", 0.1861, 0.7252, 0.6982], ["O", 0.1497, 0.9447, 0.7911], ["O", 0.7243, 0.0191, 0.4176], ["O", 0.9052, 0.4056, 0.9904], ["O", 0.4483, 0.3063, 0.0487], ["O", 0.9795, 0.1578, 0.8302], ["Zr", 0.6386, 0.4256, 0.3766], ["O", 0.1981, 0.661, 0.9441], ["O", 0.5479, 0.3019, 0.2534], ["O", 0.9837, 0.6143, 0.8168], ["O", 0.3639, 0.1203, 0.1826], ["O", 0.2761, 0.1594, 0.8592], ["Zr", 0.3541, 0.7096, 0.0641], ["Zr", 0.8938, 0.972, 0.4001], ["Zr", 0.1149, 0.7672, 0.5275], ["Zr", 0.3879, 0.6525, 0.4067], ["O", 0.1058, 0.2698, 0.3925], ["O", 0.6484, 0.6312, 0.3957], ["Zr", 0.8588, 0.4786, 0.1531], ["Zr", 0.9602, 0.0482, 0.1158], ["O", 0.4343, 0.9964, 0.7459], ["Zr", 0.9208, 0.4966, 0.6619], ["O", 0.9002, 0.1038, 0.555], ["Zr", 0.6073, 0.0157, 0.8086], ["O", 0.7668, 0.592, 0.5938], ["O", 0.0098, 0.4184, 0.2561], ["Zr", 0.0605, 0.7897, 0.8486], ["O", 0.1586, 0.3344, 0.9659], ["O", 0.41, 0.9752, 0.3566], ["Zr", 0.2047, 0.1496, 0.4826], ["O", 0.47, 0.4622, 0.7965], ["O", 0.5305, 0.1198, 0.5175], ["O", 0.2629, 0.3491, 0.1936], ["O", 0.6596, 0.5749, 0.8929], ["O", 0.5971, 0.6949, 0.7181], ["O", 0.767, 0.4007, 0.7347], ["Zr", 0.626, 0.5093, 0.7061], ["O", 0.6773, 0.8537, 0.2103], ["O", 0.0253, 0.7306, 0.3546], ["O", 0.1413, 0.0829, 0.0992], ["Zr", 0.6603, 0.2175, 0.0996], ["Zr", 0.8697, 0.6446, 0.4123], ["Al", 0.1602, 0.3901, 0.3066], ["O", 0.6112, 0.0769, 0.2012], ["O", 0.9288, 0.9089, 0.2245], ["O", 0.4076, 0.5268, 0.0807], ["O", 0.2661, 0.3076, 0.6226], ["O", 0.8149, 0.8081, 0.4699], ["O", 0.4404, 0.7049, 0.2459], ["Zr", 0.272, 0.2146, 0.0449]]}, "run_times": ["r²SCAN and HSE06 on the channel's crystal in our DFT code (8 atoms): 8 s on 16 vCPUs (Intel Xeon).", "melt, quench and vibrations of the glass with PET-MAD, 6 runs (103 atoms): 2,084 to 2,220 s each on 4 vCPUs (AMD EPYC).", "r²SCAN relaxation of the glass in our DFT code, 6 runs (103 atoms): 127 to 911 s each on 16 vCPUs (AMD EPYC, Intel Xeon).", "levels of the glass in our DFT code, once with HSE06 and twice with dielectric-dependent PBE0, 6 runs (103 atoms): 203 to 425 s each on 16 vCPUs (AMD EPYC, Intel Xeon).", "melt and quench of the insulator on the channel with PET-MAD, 10 runs (283 atoms): 1,356 to 1,946 s each on 16 vCPUs (AMD EPYC).", "r²SCAN relaxation of the stack in our DFT code, 10 runs (379 atoms): 182 to 670 s each on 16 vCPUs (AMD EPYC, Intel Xeon)."]}